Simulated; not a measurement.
{"formula": "CdSiP2", "space_group": "I-42d", "property": "effective masses", "method": {"name": "r²SCAN without spin–orbit coupling or phonons, as the bare bands' conductivity masses, averaged over each edge's carriers at 300 K", "program": "The DFT code and BoltzTraP2 26.3.1", "known_error": "In our tests against HSE06 with spin–orbit coupling, r²SCAN's mean masses were 8% off for the electrons of 12 semiconductors and 13% off for the holes of nine, which were mostly too light."}, "notes": ["A carrier's mass is the harmonic mean over directions.", "The distance to the next band is the least at one k-point, among the states within 0.1 eV of the edge.", "The remaining notes are on the crystal's structure and ground state.", "The gap in r²SCAN is typically 20 to 30% too narrow, by our tests."], "structure": {"cell": {"a": 5.696, "c": 10.476}, "sites": [["Cd", "4a", 0, 0, 0], ["Si", "4b", 0, 0, 0.5], ["P", "8d", 0.2963, 0.25, 0.125]], "relaxed_in": "r²SCAN", "starting_structure": "a calculated one from the Open Quantum Materials Database"}, "values": {"electron_mass_mₑ": 0.36, "electron_masses_by_direction_mₑ": {"in the ab plane": 0.3, "along c": 0.64}, "electron_density_of_states_mass_mₑ": 0.38, "effective_density_of_conduction_states_at_300_K_per_cm3": 5.8e+18, "conduction_bottom_at": "Γ", "distance_to_the_next_conduction_band_eV": 0.65, "hole_mass_mₑ": 0.45, "hole_masses_by_direction_mₑ": {"in the ab plane": 0.56, "along c": 0.33}, "hole_density_of_states_mass_mₑ": 0.44, "effective_density_of_valence_states_at_300_K_per_cm3": 7.3e+18, "valence_top_at": "Γ", "distance_to_the_next_valence_band_eV": 0.21}, "measured": ["Measured: hole mass 0.7 m_e (chalcopyrite)."], "ground_state": {"method": "r²SCAN", "program": "dft", "energy_above_hull_meV_per_atom": 0, "magnetic_order": "none"}, "run_times": {"this_property": ["r²SCAN single point with band energies (8 atoms, 75 k-points, bands at 38 k-points): 14 s on 4 vCPUs (AMD EPYC).", "r²SCAN single point with band energies, 5 runs (8 atoms, 75 k-points): from 5 s (bands at 177 k-points) to 9 s (bands at 320 k-points) on 16 vCPUs (AMD EPYC), summing to 36 s.", "BoltzTraP2, band interpolation and Boltzmann transport (8 atoms, 4 bands, 655 irreducible k-points): 20 s on 4 vCPUs (AMD EPYC).", "Together these used 12 vCPU-minutes."]}}